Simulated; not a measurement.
{"formula": "In2S3", "space_group": "I4_1/amd", "property": "point defect", "of": {"defect": "P on S's site", "site": ["S", "16h", 0, 0.0217, 0.4129]}, "method": {"name": "r²SCAN supercell at one k-point, searched from several starting structures in PBEsol, corrected for its size, and set against HSE06's band edges", "program": "VASP 6.6.1, with our DFT code for the band edges and the permittivity, and pydefect 0.10.1 for the correction", "known_error": "Twenty-four acceptors' levels were 0.26 eV from measured ones on average, and mostly too deep; formation energies were 0.5 eV off for Schottky and Frenkel pairs, nearly all in halides, and a like calculation of neutral oxygen vacancies was 0.8 eV off."}, "notes": ["The remaining notes are on the crystal's structure and ground state.", "The gap in r²SCAN is typically 20 to 30% too narrow, by our tests."], "structure": {"origin_choice": 2, "cell": {"a": 7.678, "c": 32.653}, "sites": [["In", "8c", 0, 0, 0], ["In", "8e", 0, 0.25, 0.2045], ["In", "16h", 0, 0.018, 0.6679], ["S", "16h", 0, 0.0066, 0.7493], ["S", "16h", 0, 0.0118, 0.0778], ["S", "16h", 0, 0.0217, 0.4129]], "relaxed_in": "r²SCAN", "starting_structure": "a measured one from the Crystallography Open Database"}, "values": {"host_band_gap_eV": 1.87, "stable_charges": [1, 0, -1], "transition_levels": [{"charges": "+1/0", "above_valence_band_eV": 0.36, "below_conduction_band_eV": 1.51}, {"charges": "0/-1", "above_valence_band_eV": 0.64, "below_conduction_band_eV": 1.23}], "formation_energy_with_fermi_level_at_valence_band_top_eV": {"+1": 1.21, "0": 1.57, "-1": 2.21}, "formation_energy_with_fermi_level_in_mid_gap_eV": 1.27, "growth_for_these_energies": {"favours_the_defect": "most", "chemical_potentials_from_elements_at_0_K_eV": {"P": 0.0, "S": -0.77}, "in_equilibrium_with": ["elemental P", "solid InP from the Materials Project"]}, "unpaired_electrons": {"+1": 2, "0": 1, "-1": 0}, "capture_of_a_carrier": {"charge_before": 0, "captures": "electron", "zero_phonon_line_eV": 1.23, "relaxation_energy_eV": 0.34, "mean_phonon_energy_meV": 27, "huang_rhys_factor": 12.4, "classical_barrier_to_nonradiative_capture_eV": 0.59, "emission_peak_if_radiative_eV": 0.89, "emission_width_at_300_K_eV": 0.33}}, "ground_state": {"method": "r²SCAN", "program": "our DFT code", "energy_above_hull_meV_per_atom": 0, "magnetic_order": "none"}, "notes_on_the_results": {"notes": ["Charges from +1 to −1 were calculated, in a supercell of 80 atoms whose images lie 10.9 Å apart. There, at one mean-value k-point, away from Γ, VASP relaxed eleven defect structures with PBEsol, and then, with r²SCAN, the best at each charge that the defect held. A relaxation stops, often at its first step in the second functional, once it is predicted to gain under 4 meV more in the first or 8 meV in the second, and that gain is counted. One that runs out of steps may have up to 50 meV left. The size correction (after Kumagai and Oba) uses a static permittivity of 12.2 to 12.8 by axis. Of three sites it is on the one that is lowest at a charge of −1, by 0.27 and 0.61 eV in PBEsol. Its other charges were started only there, and on another site its levels may differ.", "Aligned by the mean electrostatic potential, HSE06's valence-band top lies 0.39 eV below r²SCAN's, and its conduction-band bottom 0.08 eV above r²SCAN's, whose gap is 1.40 eV with the supercell's settings. Unless it is said below, a deep level stays put while those edges move, so its depth changes by that edge's shift.", "At a charge of −1, it has 4 In at 2.48 to 2.58 Å, where S had 4 In at 2.49 to 2.71 Å. At a charge of 0, with one unpaired electron and 41% of the atoms' spin on one P, it has 4 In at 2.51 to 2.73 Å, where S had 4 In at 2.49 to 2.71 Å. At a charge of +1, with two unpaired electrons and 47% of the atoms' spin on one P, it has 4 In at 2.54 to 2.83 Å, where S had 4 In at 2.49 to 2.71 Å.", "At a charge of 0 the defect can capture an electron from the conduction-band bottom, which frees 1.23 eV. The atoms then move, by 2.7 amu^½ Å in mass-weighted distance, and give 0.34 eV to phonons, so the emission peaks at 0.89 eV. Of that relaxation, 0.11 eV is the correction for the cell's size, mostly for the ions' polarisation beyond it. The motion and its forces are only those within the cell. By the forces that set off that motion, the phonons' mean energy is 27 meV, and so the Huang–Rhys factor is 12. That makes the band 0.23 eV wide at half its height in the cold, and 0.33 eV at 300 K. The two states' parabolas cross 0.59 eV up, which is the classical barrier to capture without light. Any error in HSE06's gap passes into these energies. Stiff modes rule the phonons' mean energy, so the Huang–Rhys factor is a lower bound. In our tests in GaN, this method's emission peaks were 0.15 to 0.9 eV too low.", "The level (+1/0) lies inside r²SCAN's own valence band, and would leave the gap if it moved with that edge to HSE06's. By this method, the last hole at a charge of +1 is bound hardly more deeply, if at all, than one that traps itself in the perfect crystal, which gains 0.33 eV with its self-interaction avoided. So it may belong or pass to the host, and that charge may not be stable. Each charge's spin was chosen at a k-point that splits degenerate levels, and in PBEsol unless another came close there, so a higher one may be the true one. Only the nearest neighbours are listed, so longer bonds may be left out."]}, "run_times": {"this_property": ["Our DFT code, r²SCAN single point (40 atoms, 9 k-points): 25 s on 4 vCPUs (Intel Xeon Platinum 8259CL).", "Our DFT code, HSE06 single point with band energies (40 atoms, 9 k-points, bands at 1 k-point): 75 s on 32 vCPUs (AMD EPYC).", "Our DFT code, r²SCAN single point with band energies (40 atoms, 25 k-points, bands at 4 k-points): 55 s on 4 vCPUs (Intel Xeon Platinum 8259CL).", "Our DFT code, r²SCAN DFPT Γ-point phonons, permittivity and Born charges with their ground state (40 atoms, 25 k-points, further k-points of its own for the field's response): 10 s on one H100 GPU.", "pydefect, finite-size charge corrections, 20 runs: 2 to 7 s each on 4 vCPUs (AMD EPYC), summing to 74 s.", "Its runs, timed or not, include those on the perfect crystal, and any on an element, but not those behind its hull of competing phases."]}}